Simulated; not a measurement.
{"formula": "Na4MoO2N2", "space_group": "P-1", "property": "elastic stiffness", "method": {"name": "r²SCAN, from the stresses under strains of about 1% with the atoms relaxed, at 0 K", "program": "dft", "known_error": "In our tests of r²SCAN on semiconductors and insulators without moments, the bulk modulus was typically 6% from the measured one (167 crystals), and the shear modulus 4%, mostly too high (57)."}, "notes": ["The constants are the independent ones, in Voigt's notation, with x along a and y in the plane of a and b.", "The first three moduli are a polycrystal's, as Hill's means of Reuss's and Voigt's bounds, and they give the sound speeds and the Debye temperature. The hydrostatic bulk modulus is a single crystal's, in the limit of zero pressure. The minimum conductivity is Cahill's estimate of what vibrations alone would carry in the same solid fully disordered, at high temperature, and isn't the crystal's.", "An elastically stable crystal can still have unstable vibrations.", "The remaining notes are on the crystal's structure and ground state.", "The gap in r²SCAN is typically 20 to 30% too narrow, by our tests."], "values": {"bulk_modulus_GPa": 53.7, "shear_modulus_GPa": 27.1, "young_modulus_GPa": 69.6, "poisson_ratio": 0.28, "elastically_stable": true, "elastic_constants_GPa": {"C11": 102, "C12": 30.9, "C13": 36.9, "C22": 104, "C23": 30.8, "C33": 87.5, "C44": 25.1, "C55": 24.9, "C66": 29.1, "C14": 0.3, "C15": 7.4, "C16": -2.1, "C24": 9.9, "C25": -0.2, "C26": 3.8, "C34": 0.6, "C35": -13.3, "C36": 4.5, "C45": 1.8, "C46": -1.1, "C56": -1.0}, "density_g_per_cm3": 3.08, "hydrostatic_bulk_modulus_GPa": 53.0, "bulk_modulus_bounds_GPa": [53.0, 54.5], "shear_modulus_bounds_GPa": [25.5, 28.8], "universal_anisotropy_index": 0.68, "bulk_over_shear_modulus": 1.98, "young_moduli_along_x_y_z_GPa": [75.4, 84.7, 59.7], "linear_compressibilities_along_x_y_z_per_TPa": [4.89, 6.26, 7.7], "longitudinal_sound_speed_km_per_s": 5.41, "transverse_sound_speed_km_per_s": 2.97, "mean_sound_speed_km_per_s": 3.31, "debye_temperature_K": 401, "minimum_lattice_thermal_conductivity_W_per_m_K": 1.0}, "structure": {"cell": {"a": 5.844, "b": 5.868, "c": 8.808, "alpha": 82.9, "beta": 71.77, "gamma": 68.94}, "sites": [["Na", "2i", 0.0205, 0.2612, 0.4422], ["Na", "2i", 0.1102, 0.7226, 0.1832], ["Na", "2i", 0.2591, 0.2384, 0.0165], ["Na", "2i", 0.445, 0.2418, 0.5988], ["Mo", "2i", 0.3413, 0.7199, 0.7626], ["O", "2i", 0.1407, 0.5162, 0.8141], ["O", "2i", 0.3477, 0.8434, 0.9468], ["N", "2i", 0.2054, 0.9622, 0.6376], ["N", "2i", 0.3446, 0.4559, 0.3535]], "relaxed_in": "r²SCAN", "starting_structure": "a calculated one from the Materials Project"}, "ground_state": {"method": "r²SCAN", "program": "dft", "energy_above_hull_meV_per_atom": 0, "magnetic_order": "none"}, "run_times": {"this_property": ["r²SCAN relaxation in a fixed cell for the elastic constants, 13 runs (18 atoms, 75 k-points): from 9 s (2 steps) to 20 s (5 steps) on 16 vCPUs (AMD EPYC), summing to 3.8 min."]}}